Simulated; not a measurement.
{"formula": "Hf3GaC", "space_group": "Cmcm", "property": "plasma frequency and Fermi velocity", "method": {"name": "r²SCAN", "program": "The DFT code and BoltzTraP2 26.3.1", "known_error": "In our tests on 28 metals, its plasma frequencies missed the measured ones by 13% in the median and were mostly too high, most of all in the magnets Fe and FeSn, at 1.7 and 2.6 times the measured."}, "notes": ["BoltzTraP2 interpolated the bands from 1540 irreducible k-points. The sums over the Fermi surface are at 300 K, without spin–orbit coupling. The plasma frequency is Drude's, unscreened. All electrons are taken to have one mean free path λ, which isn't calculated. Correlations that make electrons heavier are left out."], "structure": {"cell": {"a": 3.366, "b": 11.342, "c": 8.88}, "sites": [["Hf", "4c", 0, 0.0477, 0.25], ["Hf", "8f", 0, 0.371, 0.046], ["Ga", "4c", 0, 0.748, 0.25], ["C", "4a", 0, 0, 0]], "relaxed_in": "r²SCAN", "starting_structure": "a calculated one, made by putting other elements into a structure from the Materials Project or the Crystallography Open Database and relaxing it with the learned potential PET-OMat"}, "values": {"plasma_frequency_eV": 4.25, "rms_fermi_velocity_1e5_m_per_s": 5.01, "resistivity_times_mean_free_path_1e-16_ohm_m2": 14.1, "lowest_plasma_frequency_eV": 2.87, "highest_plasma_frequency_eV": 5.99, "resistivity_times_mean_free_path_along_best_axis_1e-16_ohm_m2": 7.59, "resistivity_times_mean_free_path_along_worst_axis_1e-16_ohm_m2": 28.0}, "ground_state": {"method": "r²SCAN", "program": "dft", "energy_above_hull_meV_per_atom": 0, "magnetic_order": "none"}, "notes_on_the_results": {"notes": ["The plasma frequency is 5.99 eV along a, 3.16 along c and 2.87 along b, with a root mean square of 4.25.", "The resistivity times λ is 7.59 × 10⁻¹⁶ Ω m² along a, 21.9 along c and 28.0 along b, with a harmonic mean of 14.1."]}, "run_times": {"this_property": ["r²SCAN single point with band energies, 7 runs (10 atoms, 288 k-points): from 11 s (bands at 88 k-points) to 46 s (bands at 1,540 k-points) on 16 vCPUs (AMD EPYC), summing to 2.5 min.", "BoltzTraP2, band interpolation and Boltzmann transport, 4 runs (10 atoms, 6 bands): from 5 s (551 irreducible k-points) to 17 s (1,540 irreducible k-points) on 4 vCPUs, summing to 35 s.", "Together these used 42 vCPU-minutes."]}}